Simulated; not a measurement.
{"formula": "BaAs3", "space_group": "P2_1/c", "property": "spin–orbit splittings at the band edges", "method": {"name": "r²SCAN with spin–orbit coupling", "program": "dft", "known_error": "In our tests on 11 semiconductors with no atom heavier than tellurium, r²SCAN's split-off energies were typically 5% under the measured ones (in Carrier and Wei, arXiv:cond-mat/0403409), while its gaps are usually too narrow, and its spin splittings have had only one test against measurement (Sakano et al., arXiv:1205.3005)."}, "notes": ["The bands, and so the gap, were made self-consistent with spin–orbit coupling, with no atom moved.", "The crystal has an inversion, which with time reversal keeps every level twofold, so no band's spins are split.", "Coordinates of k are in the reciprocal axes of the conventional cell.", "The remaining notes are on the crystal's structure and ground state.", "The gap in r²SCAN+rVV10 is typically 20 to 30% too narrow, by our tests."], "structure": {"cell": {"a": 6.703, "b": 7.969, "c": 8.816, "beta": 104.5}, "sites": [["Ba", "4e", 0.1898, 0.0979, 0.3006], ["As", "4e", 0.1668, 0.7302, 0.5351], ["As", "4e", 0.3059, 0.5244, 0.1872], ["As", "4e", 0.465, 0.6418, 0.4449]], "relaxed_in": "r²SCAN+rVV10", "starting_structure": "a guess, made by putting other elements into another crystal's structure, and relaxing or resizing it with learned potentials"}, "values": {"r²SCAN_gap_without_the_coupling_eV": 1.25, "r²SCAN_gap_with_the_coupling_eV": 1.24, "valence_top_at": "near k = (0.04, 0, 0.25)", "conduction_bottom_at": "near k = (0.48, 0, −0.54)", "valence_spin_splitting_meV": 0, "valence_spin_splitting_coefficient_α_eV_Å": 0, "conduction_spin_splitting_meV": 0, "conduction_spin_splitting_coefficient_α_eV_Å": 0}, "ground_state": {"method": "r²SCAN+rVV10", "program": "dft", "energy_above_hull_meV_per_atom": 27, "magnetic_order": "none"}, "notes_on_the_results": {"notes": ["Without the coupling, neither edge is a threefold level that lies clear of the other bands, so no split-off energy is given.", "The remaining notes are on the crystal's structure and ground state.", "The crystal lies 27 meV per atom above another structure of this formula, one from the Materials Project in space group C2/m."]}, "run_times": {"this_property": ["r²SCAN single point (16 atoms, 24 k-points): 14 s on 4 vCPUs (AMD EPYC).", "r²SCAN single point (16 atoms, 90 k-points): 11 s on 16 vCPUs (AMD EPYC).", "r²SCAN single point with band energies, 3 runs (16 atoms, 24 k-points): from 18 s (bands at 79 k-points) to 25 s (bands at 102 k-points) on 16 vCPUs (AMD EPYC), summing to 62 s.", "r²SCAN single point with band energies (16 atoms, 24 k-points, bands at 6 k-points): 16 s on 4 vCPUs (AMD EPYC).", "r²SCAN+SOC single point with band energies (16 atoms, 24 k-points, with a search for the band edges over many further k-points): 25 s on 16 vCPUs (AMD EPYC).", "Together these used 28 vCPU-minutes."]}}